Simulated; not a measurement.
{"formula": "Li4Al3Ge3O12Br", "space_group": "P-43n", "property": "relaxed structure and formation energy", "method": {"name": "r²SCAN", "program": "dft", "known_error": "On oxides and halides in our tests, it missed measured formation enthalpies by 0.07 eV per atom and volumes by 1% on average. Its competing phases and elements may have used one too. Put on one zero, their energies agreed within 0.13 meV per atom in nine of ten, but about one magnetic run in fifty ended in another state."}, "notes": ["A learned potential took the relaxation's first steps, and DFT finished it. No distortion of lower symmetry was looked for, except any that an order of spins or orbitals brings, so the crystal may be unstable against one.", "The hull is built from a list of measured and predicted phases of these elements, in the same method. Most of those were relaxed by a learned potential and then loosely by DFT, which in a few left the potential's cell as it was.", "Our list of phases has no other structure of this formula, so none was compared.", "The gap in r²SCAN is typically 20 to 30% too narrow, by our tests."], "structure": {"cell": {"a": 8.645}, "sites": [["Li", "8e", 0.1791, 0.1791, 0.1791], ["Al", "6c", 0.25, 0.5, 0], ["Ge", "6d", 0.25, 0, 0.5], ["O", "24i", 0.0971, 0.3621, 0.6384], ["Br", "2a", 0, 0, 0]], "relaxed_in": "r²SCAN", "before_relaxation": {"source": "a calculated one from the Materials Project", "space_group": "P-43n", "cell": {"a": 8.771}, "sites": [["Li", "8e", 0.1806, 0.1806, 0.1806], ["Al", "6c", 0.25, 0.5, 0], ["Ge", "6d", 0.25, 0, 0.5], ["O", "24i", 0.0952, 0.3611, 0.6391], ["Br", "2a", 0, 0, 0]]}}, "values": {"formation_energy_eV_per_atom": -2.441, "energy_above_hull_meV_per_atom": 2, "cohesive_energy_eV_per_atom": 5.23, "band_gap_eV": 4.48, "gap_is_direct": true, "least_direct_gap_eV": 4.48, "density_g_per_cm3": 3.08, "volume_Å3_per_atom": 14.05, "magnetic_order": "none", "dimensions_of_bonding": 3, "is_polar": false, "nearest_neighbours_Å": {"Al–O": 1.75, "Ge–O": 1.75, "Li–O": 2.0, "Li–Br": 2.68}, "neighbours": {"Li": "3 O at 2.00 Å and 1 Br at 2.68 Å [LiO₃Br tetrahedron]", "Al": "4 O at 1.75 Å [AlO₄ tetrahedron]", "Ge": "4 O at 1.75 Å [GeO₄ tetrahedron]", "O": "1 Ge at 1.75 Å, 1 Al at 1.75 Å (Ge–O–Al 122°) and 1 Li at 2.00 Å", "Br": "4 Li at 2.68 Å"}, "shortest_distances_of_other_pairs_Å": {"Al–Ge": 3.06, "Li–Al": 3.24, "Li–Ge": 3.24}, "lowest_mixture_of_other_formulas": [{"formula": "LiAlGeO4", "space_group": "R3", "share_of_atoms": 0.913, "formation_energy_eV_per_atom": -2.51, "structure_is_from": "the Materials Project"}, {"formula": "LiBr", "space_group": "P6_3mc", "share_of_atoms": 0.087, "formation_energy_eV_per_atom": -1.743, "structure_is_from": "the Materials Project"}], "energy_above_that_mixture_meV_per_atom": 2}, "notes_on_the_results": {"notes": ["Through its 3 O and 1 Br, Li shares corners with 3 Li (Li–Br–Li 109°), 3 Al and 3 Ge. Through its 4 O, Al shares corners with 4 Li and 4 Ge. Through its 4 O, Ge shares corners with 4 Li and 4 Al.", "The formation energy is relative to bcc Li, fcc Al, diamond Ge, O₂ molecules and solid Br₂.", "The LiBr in the mixture lies 7 meV per atom below its usual form, which is in space group Fm-3m (COD 9008664).", "The relaxed crystal is itself among the listed phases, one from the Materials Project, and the Materials Project or the COD lists a sample in its space group.", "No moments survive from a start with parallel spins.", "The band gap is direct, at Γ. The valence bands are as high at M, to within 0.01 eV."]}, "run_times": {"relaxation_and_ground_state": ["The learned potential PET-MAD, first guess at the structure, which DFT may not use (46 atoms): 16 s on 4 vCPUs (AMD EPYC).", "r²SCAN single point (46 atoms, 3×3×3 k-mesh, spin-polarised): 17 s on 16 vCPUs (AMD EPYC).", "r²SCAN single point (46 atoms, 54 k-points): 41 s on 4 vCPUs (AMD EPYC).", "r²SCAN relaxation (46 atoms, 3×3×3 k-mesh, 4 steps): 14 s on 16 vCPUs (AMD EPYC).", "r²SCAN single point with band energies, 2 runs (46 atoms, 3×3×3 k-mesh): 28 s (bands at 20 k-points) and 31 s (bands at 27 k-points) on 16 vCPUs (AMD EPYC).", "Together these used 28 vCPU-minutes."]}}